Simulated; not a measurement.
{"formula": "WNi6Au", "space_group": "P4/mmm", "property": "Mössbauer parameters", "of": {"nucleus": "197Au"}, "method": {"name": "r²SCAN", "program": "dft", "known_error": "Those of linear gold(I) were 11 to 38% too small, and those of square-planar gold(III) up to 1.9 mm/s off, most of all where the measured one is near zero. These runs use the DFT code's usual PAW data, as the ground state did."}, "notes": ["The hyperfine field rests on the calculated magnetic order, leaves out its orbital and dipolar parts, which can be as large, and isn't given as a value. It has hardly been tested at this nucleus, and may be several times off.", "Spin–orbit coupling is left out, which can move the gradients at and beside W and Au. In our tests it moved some heavy elements' by next to nothing, and Bi's in Bi₂Se₃ by over half.", "The gradients are those of the magnetic state, whose order, uneven filling of the orbitals or slight distortion can give a site a gradient or an asymmetry that the structure's symmetry forbids.", "The line was fitted to shifts from −1.47 to +2.45 mm/s, so one outside that range may be further off."], "caution": "The crystal's structure or ground state is in some doubt; see the notes after the results.", "values": {"sites": {"Au": {"isomer_shift_mm_per_s": null, "quadrupole_splitting_mm_per_s": 0.2, "Vzz_1e21_V_per_m2": 1.9, "asymmetry": 0, "Vzz_axis": "along c", "contact_hyperfine_field_T": null}}}, "structure": {"cell": {"a": 3.624, "c": 7.247}, "sites": [["W", "1a", 0, 0, 0], ["Ni", "1c", 0.5, 0.5, 0], ["Ni", "1d", 0.5, 0.5, 0.5], ["Ni", "4i", 0, 0.5, 0.237], ["Au", "1b", 0, 0, 0.5]], "relaxed_in": "r²SCAN", "starting_structure": "a guess, made by putting other elements into a known structure and scaling its cell"}, "ground_state": {"method": "r²SCAN", "program": "dft", "energy_above_hull_meV_per_atom": 37, "magnetic_order": "antiferromagnetic", "kind_of_order_is_decided_in_this_method": false}, "notes_on_the_results": {"notes": ["The parameters are for atoms at rest. Velocities are for the γ ray of 77.3 keV. The splitting has the sign of eQVzz, for the ground level's tabulated quadrupole moment Q of +547 mb (Stone, IAEA, INDC(NDS)-0833, 2021).", "At Au the isomer shift comes out as +3.35 mm/s.", "At Au the calculation gives a contact hyperfine field of zero.", "By Löwdin's projections in the DFT code, Au's d orbitals hold 9.69 electrons, and dxy + dx²−y² − (dxz + dyz)/2 − dz² is −0.01, with z along the axis of Vzz. These counts move charge from anions to cations, so they compare only between sites with like neighbours, and to about 0.03 electron. A positive imbalance makes Vzz more positive, but uneven p orbitals, which aren't counted, often outweigh it.", "The isomer shift is against a source in Pt, from the density at the nucleus by a straight line that is fitted to the measured shifts of 12 sites. It misses those by nearly a fifth of their range, so the shift isn't given as a value.", "The remaining notes are on the crystal's structure and ground state.", "The magnetic order is undecided, since the lowest states are too close to rank with confidence. DFT often gives a metal weak moments that the real one lacks, so this one's may not be real."]}, "run_times": {"this_property": ["r²SCAN single point with electric field gradients (16 atoms, 972 k-points, spin-polarised): 2.1 min on 16 vCPUs (Intel Xeon).", "r²SCAN single point with electric field gradients on a coarser k-mesh as a check (16 atoms, 490 k-points, spin-polarised): 2.3 min on 4 vCPUs (Intel Xeon).", "r²SCAN single point (16 atoms, 490 k-points, spin-polarised): 40 s on 16 vCPUs (AMD EPYC).", "Together these used 53 vCPU-minutes."]}}